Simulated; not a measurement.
{"formula": "KLiInBr3", "space_group": "P2_1/m", "property": "electric field gradients and quadrupole couplings", "method": {"name": "r²SCAN+rVV10", "program": "dft", "known_error": "In our tests on 74 crystals, 83 quadrupole couplings of various elements lay typically 10% from the measured ones, and within 25% four times in five, though small ones can be far off."}, "notes": ["The gradients are for atoms at rest. Vzz is the tensor's principal value of largest size. A coupling is the size of eQVzz/h, for the isotope's tabulated quadrupole moment Q (Stone, IAEA, INDC(NDS)-0833, 2021). A site's number counts its element's sites in the structure's order.", "Spin–orbit coupling is left out, which can move the gradients at and beside In. In our tests it moved some heavy elements' by next to nothing, and Bi's in Bi₂Se₃ by over half.", "The remaining notes are on the crystal's structure and ground state.", "The gap of a halide in r²SCAN+rVV10 is typically 25 to 35% too narrow, by our tests."], "caution": "Some of these results are doubtful; see the notes after them.", "structure": {"cell": {"a": 9.685, "b": 4.259, "c": 9.66, "beta": 91.42}, "sites": [["K", "2e", 0.1804, 0.25, 0.1349], ["Li", "2e", 0.5856, 0.25, 0.1004], ["In", "2e", 0.1964, 0.25, 0.6075], ["Br", "2e", 0.5403, 0.25, 0.8369], ["Br", "2e", 0.84, 0.25, 0.1273], ["Br", "2e", 0.8948, 0.25, 0.627]], "relaxed_in": "r²SCAN+rVV10", "starting_structure": "a calculated one from the Alexandria database"}, "values": {"sites": {"K": {"Vzz_1e21_V_per_m2": 0.72, "asymmetry": 0.6, "isotope": "39K", "quadrupole_coupling_size_MHz": 1.05, "highest_NQR_line_MHz": 0.558}, "Li": {"Vzz_1e21_V_per_m2": 0.048, "asymmetry": 0.71, "isotope": "7Li", "quadrupole_coupling_size_MHz": 0.046, "highest_NQR_line_MHz": 0.025}, "In": {"Vzz_1e21_V_per_m2": -6.72, "asymmetry": 0.24, "isotope": "115In", "quadrupole_coupling_size_MHz": 125, "highest_NQR_line_MHz": 20.8}, "Br1": {"Vzz_1e21_V_per_m2": 4.91, "asymmetry": 0.06, "Vzz_axis": "along b", "isotope": "79Br", "quadrupole_coupling_size_MHz": 36.6, "highest_NQR_line_MHz": 18.3}, "Br2": {"Vzz_1e21_V_per_m2": -3.0, "asymmetry": 0.9, "Vzz_axis": "along b", "isotope": "79Br", "quadrupole_coupling_size_MHz": 22.4, "highest_NQR_line_MHz": 12.6}, "Br3": {"Vzz_1e21_V_per_m2": 5.28, "asymmetry": 0.34, "Vzz_axis": "at 19° to its shortest bond (to In)", "isotope": "79Br", "quadrupole_coupling_size_MHz": 39.4, "highest_NQR_line_MHz": 20.1}}}, "ground_state": {"method": "r²SCAN+rVV10", "program": "dft", "energy_above_hull_meV_per_atom": 47, "magnetic_order": "none"}, "notes_on_the_results": {"notes": ["By Löwdin's projections, Br1's p orbital along the axis of Vzz holds 1.90 electrons, and the two across it 1.92 each on average; Br2's p orbital along the axis of Vzz holds 1.89 electrons, and the two across it 1.88 each on average; Br3's p orbital along the axis of Vzz holds 1.77 electrons, and the two across it 1.85 each on average. These counts move charge from anions to cations, so they compare only between sites with like neighbours, and to about 0.03 electron. In our tests an imbalance of under 0.2 electron followed the gradient poorly.", "Where the asymmetry is near 1, Vzz's sign and axis say little."]}, "run_times": {"this_property": ["r²SCAN+rVV10 single point with electric field gradients (12 atoms, 108 k-points): 13 s on 16 vCPUs (Intel Xeon).", "r²SCAN+rVV10 single point (12 atoms, 108 k-points): 13 s on 16 vCPUs (Intel Xeon).", "Together these used 6.9 vCPU-minutes."]}}